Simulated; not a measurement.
{"formula": "CrSnTe4", "space_group": "Imma", "property": "electric field gradients and quadrupole couplings", "method": {"name": "r²SCAN+rVV10", "program": "dft", "known_error": "In our tests on 74 crystals, none a known magnet or with a U, 83 quadrupole couplings lay typically 10% from the measured ones, but small ones can be far off, and in four salts with nearly degenerate d orbitals Fe's Mössbauer splittings were mostly 1.6 to 3 times too large."}, "notes": ["The gradients are for atoms at rest. Vzz is the tensor's principal value of largest size. A coupling is the size of eQVzz/h, for the isotope's tabulated quadrupole moment Q (Stone, IAEA, INDC(NDS)-0833, 2021). A site's number counts its element's sites in the structure's order.", "Spin–orbit coupling is left out, which can move the gradients at and beside Sn and Te. In our tests it moved some heavy elements' by next to nothing, and Bi's in Bi₂Se₃ by over half.", "The remaining notes are on the crystal's structure and ground state.", "r²SCAN+rVV10 can give a metal moments that are too large, or that the real one lacks, and can choose the wrong order."], "caution": "Some of these results are doubtful; see the notes after them.", "structure": {"cell": {"a": 7.559, "b": 8.408, "c": 11.38}, "sites": [["Cr", "4c", 0.25, 0.25, 0.25], ["Sn", "4a", 0, 0, 0], ["Te", "8h", 0, 0.016, 0.2557], ["Te", "8i", 0.2249, 0.25, 0.4883]], "relaxed_in": "r²SCAN+rVV10", "starting_structure": "a calculated one from the Alexandria database"}, "values": {"sites": {"Cr": {"Vzz_1e21_V_per_m2": -0.79, "asymmetry": 0.9, "Vzz_axis": "at 65° to its shortest bond (to Te)", "isotope": "53Cr", "quadrupole_coupling_size_MHz": 2.87, "highest_NQR_line_MHz": 1.61}, "Sn": {"Vzz_1e21_V_per_m2": -4.05, "asymmetry": 0.48}, "Te1": {"Vzz_1e21_V_per_m2": -24.6, "asymmetry": 0.78}, "Te2": {"Vzz_1e21_V_per_m2": -22.2, "asymmetry": 0.9}}}, "ground_state": {"method": "r²SCAN+rVV10", "program": "dft", "energy_above_hull_meV_per_atom": 46, "magnetic_order": "antiferromagnetic"}, "notes_on_the_results": {"notes": ["By Löwdin's projections, Cr's d orbitals hold 4.90 electrons, and dxy + dx²−y² − (dxz + dyz)/2 − dz² is 0.00, with z along the axis of Vzz. These counts move charge from anions to cations, so they compare only between sites with like neighbours, and to about 0.03 electron. A positive imbalance makes Vzz more positive, but uneven p orbitals, which aren't counted, often outweigh it.", "At Sn, Te1 and Te2, a coarser mesh of k-points may change the gradient by up to a quarter, or by 0.04 × 10²¹ V/m² where it is small.", "The gradients are those of the magnetic state, whose order, uneven filling of the orbitals or slight distortion can give a site a gradient or an asymmetry that the structure's symmetry forbids. Where it makes a site's atoms differ, the largest is given. Vzz runs from −4.05 to −3.83 at Sn and from −24.6 to −21.3 at Te1. An NQR line leaves out the hyperfine field of that order, which would split it.", "Where the asymmetry is near 1, Vzz's sign and axis say little.", "The remaining notes are on the crystal's structure and ground state.", "In its magnetic order, a distortion strains the crystal by up to 1.9%, which is averaged out in the structure that is given."]}, "run_times": {"this_property": ["r²SCAN+rVV10 single point with electric field gradients, 2 runs (24 atoms, spin-polarised): 3.3 min (288 k-points) and 3.5 min (144 k-points) on 16 vCPUs (Intel Xeon).", "r²SCAN+rVV10 single point (24 atoms, 160 k-points, spin-polarised): 3.6 min on 16 vCPUs (Intel Xeon).", "Together these used 2.8 vCPU-hours."]}}